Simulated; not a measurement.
{"fragment": "C2", "formula": "C2", "face": "NiAl(100)", "about": "Part of a network of reactions for the thermal atomic layer deposition of NiAl on itself. The slab was cut from the crystal at rev-vdW-DF2's lattice (a = 2.881 Å), and is 8.6 Å thick, with its lowest 57% of atoms held and Al outermost. In rev-vdW-DF2 its surface energy is 26% above that of the lowest face that was tried, (110), at chemical potentials midway between those of the film's equilibria with its two neighbouring solids. In rev-vdW-DF2's tests of this slab with Cl, CO and an adatom, a finer k-mesh than the energies' moved an energy of adsorption by up to 0.02 eV (1.4%), a wider cell (where the site was the same) by 0.007 eV (0.4%), and more held layers by 0.03 eV (1.9%), where the percentages are of those energies' mean size.", "method": "Plane-wave PAW DFT. rev-vdW-DF2 made the structures and vibrations, from starts that learned potentials proposed, and r²SCAN+rVV10, optB88-vdW and RPBE are single points on those structures. optB88-vdW is close kin to rev-vdW-DF2, so their agreement shows little, and RPBE has no dispersion, so it binds large fragments too weakly. A star marks what is adsorbed. Each fragment is alone in its cell on a clean face, where a film that grows is crowded and rough. Energies are electronic, with no zero-point energy unless they say so. The slab is Al48Ni36, with its lowest 48 atoms held, in a cell of 1.00 nm² by 22.5 Å, with a dipole correction. Its k-mesh is 2×2 shifted for structures and 3×3 shifted for energies, which are extrapolated from a Gaussian smearing of 0.2 eV. Each energy had a search for lower electronic states. rev-vdW-DF2's also tested for a magnet, and the other methods have spin only where it found one. Free molecules and solids were relaxed in rev-vdW-DF2 too, in cells and meshes of their own, and each method has one cutoff for them and the slab. Atoms count as bonded within 1.22 times the sum of their covalent radii plus 0.1 Å, and hollows of different stacking aren't told apart. Wavenumbers are with the slab held still, so by the reduced mass the stretch of a bond to one of its atoms is too low, by up to about half where that atom is much the lighter.", "search": "The learned potential PET-MAD relaxed 40 starts, which were made by docking it at random sites. It then tried 16 changes to the lowest. Another learned potential relaxed 48 more starts. DFT relaxed 2 of the proposed structures.", "known_errors": ["Against 9 binding energies of H, O and small molecules on Ru, Rh and Ir, derived from measurements, the mean absolute error was 0.33 eV (29% of the mean size) in rev-vdW-DF2, 0.49 (43%) in r²SCAN+rVV10, 0.33 (29%) in optB88-vdW and 0.29 (25%) in RPBE. In rev-vdW-DF2, all of them were too strong. RPBE's error is mostly that of NH₃ and two alkanes, which it binds too weakly or not at all. In rev-vdW-DF2, 7 differences between them of over 0.2 eV (0.61 on average) were 25% off, and 100% had the right sign. So rev-vdW-DF2 missed our pass mark (0.2 eV and 25%, with differences under 50% off and 85% right in sign). Trends between faces are barely tested. No measured case had a halogen, a precursor or a large ligand, or was on Mo or a compound.", "No measured case had B, Si, P, a bare cluster or a C–C scission, and the error in an energy of formation grows with each atom.", "A random 75 early fragments were searched again, about three times as hard and from another seed. In rev-vdW-DF2 that found a state over 0.1 eV lower (3% of a mean formation energy) in 6 of them, by at most 0.8 eV. The larger ones among them had had about 50 to 65 starts on PET-MAD, where later ones have 112."], "formation_energy_eV": {"reaction": "2 CH4(g) → C2* + 4 H2(g)", "rev-vdW-DF2": 3.14, "r²SCAN+rVV10": 3.53, "optB88-vdW": 3.01, "RPBE": 3.76, "range": "0.75 eV, 22% of their mean size (0.52 eV without RPBE)", "signs": "agree"}, "formation_energy_per_atom_eV": {"rev-vdW-DF2": 1.57, "r²SCAN+rVV10": 1.76, "optB88-vdW": 1.5, "RPBE": 1.88}, "in_rev-vdW-DF2": {"bonded": "C to 2 Al and 1 Ni (×2)", "bonds_to_the_slab_Å": {"C1–Al(s)": [1.98, 1.98], "C1–Ni(s)": [2.29], "C2–Al(s)": [1.98, 1.98], "C2–Ni(s)": [2.29]}, "own_bonds_Å": {"C1–C2": 1.38}, "bader_charge_e": -2.64, "bader_charges_e": {"C1": -1.32, "C2": -1.32}, "work_function_eV": {"clean": 4.22, "with_it": 4.47}, "d_band_centre_of_the_bonded_atoms_when_clean_eV": -1.98, "largest_move_of_a_slab_atom_Å": 0.21, "wavenumbers_cm-1": "292 358 519 529 561 1247", "poses_and_their_eV_above_it_on_the_structures_mesh": [["C to 2 Al and 1 Ni (×2)", 0.0], ["C to 2 Al (×2)", 0.32]], "structure_Å": "C1 0.00 0.00 0.95; C2 -0.76 -1.15 0.95; Ni(s) -0.38 -0.57 -1.24; Al(s) -0.76 1.61 0.09; Al(s) 1.78 -0.08 0.09; Al(s) -2.54 -1.06 0.09; Al(s) 0.00 -2.76 0.09"}, "run_times": ["a search for a fragment's poses with the learned potential PET-MAD (86 atoms): 87 s on 16 vCPUs (Intel Xeon).", "relaxations with a learned potential, and not DFT (86 atoms): 6 s on one shared H100.", "rev-vdW-DF2 relaxation of a slab, 3 runs (84 to 86 atoms): 33 to 71 s each on 16 vCPUs (AMD EPYC, Intel Xeon).", "rev-vdW-DF2 single point on a slab, with a search for lower electronic states, 3 runs (84 to 86 atoms): 33 to 204 s each on 16 vCPUs (AMD EPYC, Intel Xeon).", "r²SCAN+rVV10 single point on a slab, with a search for lower electronic states, 2 runs (84 to 86 atoms): 108 to 131 s each on 16 vCPUs (AMD EPYC).", "optB88-vdW single point on a slab, with a search for lower electronic states, 2 runs (84 to 86 atoms): 44 to 63 s each on 16 vCPUs (AMD EPYC, Intel Xeon).", "RPBE single point on a slab, with a search for lower electronic states, 2 runs (84 to 86 atoms): 25 to 38 s each on 16 vCPUs (AMD EPYC).", "rev-vdW-DF2 force constants of an adsorbate by finite differences in the DFT code (86 atoms): 225 s on 16 vCPUs (AMD EPYC)."]}